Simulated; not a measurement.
{"formula": "Y3Ru2Cu", "space_group": "P4/mmm", "property": "electric field gradients and quadrupole couplings", "method": {"name": "r²SCAN", "program": "dft", "known_error": "In our tests on 74 crystals, 83 quadrupole couplings of various elements lay typically 10% from the measured ones, and within 25% four times in five, though small ones can be far off."}, "notes": ["The gradients are for atoms at rest. Vzz is the tensor's principal value of largest size. A coupling is the size of eQVzz/h, for the isotope's tabulated quadrupole moment Q (Stone, IAEA, INDC(NDS)-0833, 2021). A site's number counts its element's sites in the structure's order."], "caution": "Some of these results are doubtful; see the notes after them.", "structure": {"cell": {"a": 3.398, "c": 10.407}, "sites": [["Y", "1a", 0, 0, 0], ["Y", "2g", 0, 0, 0.3237], ["Ru", "2h", 0.5, 0.5, 0.1683], ["Cu", "1d", 0.5, 0.5, 0.5]], "relaxed_in": "r²SCAN", "starting_structure": "a calculated one from the Open Quantum Materials Database"}, "values": {"sites": {"Y1": {"Vzz_1e21_V_per_m2": -1.93, "asymmetry": 0.0}, "Y2": {"Vzz_1e21_V_per_m2": 1.52, "asymmetry": 0.0}, "Ru": {"Vzz_1e21_V_per_m2": 2.61, "asymmetry": 0.0, "isotope": "101Ru", "quadrupole_coupling_size_MHz": 29.0, "highest_NQR_line_MHz": 8.71}, "Cu": {"Vzz_1e21_V_per_m2": -2.57, "asymmetry": 0.0, "Vzz_axis": "along c", "isotope": "63Cu", "quadrupole_coupling_size_MHz": 13.7, "highest_NQR_line_MHz": 6.83}}}, "ground_state": {"method": "r²SCAN", "program": "dft", "energy_above_hull_meV_per_atom": 7, "magnetic_order": "none"}, "notes_on_the_results": {"notes": ["By Löwdin's projections, Cu's d orbitals hold 9.73 electrons, and dxy + dx²−y² − (dxz + dyz)/2 − dz² is 0.00, with z along the axis of Vzz. These counts move charge from anions to cations, so they compare only between sites with like neighbours, and to about 0.03 electron. A positive imbalance makes Vzz more positive, but uneven p orbitals, which aren't counted, often outweigh it.", "At Y1, Y2 and Ru, a coarser mesh of k-points may change the gradient by up to a quarter, or by 0.04 × 10²¹ V/m² where it is small."]}, "run_times": {"this_property": ["r²SCAN single point with electric field gradients (6 atoms, 3,240 k-points): 10 s on 16 vCPUs (AMD EPYC).", "r²SCAN single point with electric field gradients (6 atoms, 1,536 k-points): 19 s on 4 vCPUs (AMD EPYC).", "r²SCAN single point (6 atoms, 726 k-points): 18 s on 4 vCPUs (AMD EPYC).", "Together these used 5.1 vCPU-minutes."]}}